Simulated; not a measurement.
{"formula": "Sc3MgCo2", "space_group": "P4/mmm", "property": "optical response and colour of a metal", "method": {"name": "r²SCAN", "program": "dft", "known_error": "In our tests on 21 metals, its reflectance near 633 nm missed the measured one by 4 percentage points in the median, but by 19 to 28 in copper, TiN and AuAl₂, and in an earlier test by 38 in VN."}, "notes": ["The spectrum is that of independent particles, without local fields or spin–orbit coupling. The free electrons' damping isn't calculated, but taken as 0.1 eV. The transitions between bands are smeared by 0.1 eV, and their lifetimes, which would smooth peaks and dips, are left out.", "A reflectance is a flat surface's at normal incidence, and the colour is that of its mirror reflection in daylight. They and ε are means over polarisations. The film is free-standing and has that mean ε, and the sunlight is AM1.5G. The sphere is far smaller than the wavelength, and a value for a range is a mean over photon energy.", "These are the figures of the magnetic order that is given, and can change much with that order. The plasma energy and colour can be far off if the moments are false.", "The lowest plasmon is taken as the first energy at which ε₁ rises through zero with an ε₂ under 2, or under 5 if that zero is sharp. The strongest peak of energy loss can lie far higher. Over 8 eV ε₁ often grazes zero, so the plasmon can be many eV wide, and another zero could have counted. Its energy hasn't been tested against measurement.", "The remaining notes are on the crystal's structure and ground state.", "r²SCAN can give a metal moments that are too large, or that the real one lacks, and can choose the wrong order."], "structure": {"cell": {"a": 3.174, "c": 10.942}, "sites": [["Sc", "1a", 0, 0, 0], ["Sc", "2g", 0, 0, 0.2819], ["Mg", "1d", 0.5, 0.5, 0.5], ["Co", "2h", 0.5, 0.5, 0.1486]], "relaxed_in": "r²SCAN", "starting_structure": "a calculated one, made by putting other elements into a structure from the Materials Project or the Crystallography Open Database and relaxing it with the learned potential PET-OMat"}, "values": {"unscreened_plasma_energy_of_free_electrons_eV": 3.89, "least_unscreened_plasma_energy_over_polarisations_eV": 3.28, "polarisation_of_plasmon_and_onset": "across c", "lowest_plasmon_eV": 13.08, "interband_onset_eV": null, "reflectance_percent": {"450 nm": 50, "550 nm": 49, "633 nm": 47, "650 nm": 48}, "permittivity_at_633_nm": {"ε1": 3.4, "ε2": 17}, "interband_ε2": {"0.5 eV": 24, "0.75 eV": 22, "1 eV": 28, "1.25 eV": 19, "1.5 eV": 19, "2 eV": 16, "3 eV": 13, "5 eV": 7.8}, "colour_CIELAB": {"L*": 75, "a*": 0, "b*": -1, "C*": 1}, "sunlight_absorbed_by_an_opaque_piece_percent": 48, "daylight_through_a_10_nm_film_percent": 27, "width_of_hyperbolic_range_eV": 0.0, "absorption_of_a_small_sphere_in_water_um2_per_um3": {"400 to 700 nm": 16, "700 to 1350 nm": 6.7}, "mean_interband_ε2_from_800_to_2500_nm": 22}, "ground_state": {"method": "r²SCAN", "program": "dft", "energy_above_hull_meV_per_atom": 0, "magnetic_order": "ferromagnetic"}, "notes_on_the_results": {"notes": ["The free electrons' plasma energy is 3.89 eV (4.2 across c and 3.3 along c). The plasmon is given for light polarised across c, where the crystal conducts best. That polarisation's ε₁ first rises through zero at 0.78 eV, but with an ε₂ of 27 that is too damped to count as a plasmon. The lowest zero that is sharp, or has little loss, is the plasmon at 13.08 eV.", "Up to 8 eV, the mean ε₂ of the transitions between bands has a local peak of 28 at 1.0 eV. For light polarised across c, the ε₂ of the transitions between bands is already over 1 at 0.3 eV, the lowest energy that is looked at, so no onset is given. A clear window, in which it stays under 1 just above the plasmon, is looked for only where the plasmon lies under 5 eV.", "At 633 nm, depending on the polarisation, it reflects 46% across c and 50% along c, a contrast of 4 points.", "The absorption of a small sphere of it in water has no strong, clear peak between 0.5 and 5 eV, but rises to 68 μm² per μm³ by 5 eV. The sphere's plasmon needs ε₁ near −3.5 and a small ε₂.", "From 2.70 eV to 3.13 eV, ε₁ is negative for one polarisation and positive for another, and that is the widest of several such stretches. But to count as hyperbolic it has to be larger in size than ε₂ in both, and no such range is 0.05 eV wide. Within that stretch it comes nearest at 3.00 eV, where ε is −1.4 + 13i across c and 0.66 + 13i along c."]}, "run_times": {"this_property": ["r²SCAN single point with independent-particle optics (6 atoms, 968 k-points, 58 empty bands, spin-polarised): 26 min on 4 vCPUs (AMD EPYC)."]}}